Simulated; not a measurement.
{"step": "CH3C(CH)C(CH2)CH3* → CH3C(CH)C(CH)CH3* + H*", "face": "RuAl(110)", "about": "Part of a network of reactions for the thermal atomic layer deposition of RuAl on itself. The slab was cut from the crystal at rev-vdW-DF2's lattice (a = 2.993 Å), and is 6.3 Å thick, with its lowest 50% of atoms held and Al and Ru outermost. In rev-vdW-DF2 its surface energy is 42% above that of the lowest face that was tried, (100), at chemical potentials midway between those of the film's equilibria with its two neighbouring solids. In rev-vdW-DF2's tests of this slab with Cl, CO and an adatom, a finer k-mesh than the energies' moved an energy of adsorption by up to 0.007 eV (0.4%), a wider cell (where the site was the same) by 0.01 eV (0.6%), and more held layers by 0.05 eV (2.7%), where the percentages are of those energies' mean size. The clean slab has no moment in rev-vdW-DF2, but r²SCAN+rVV10 has a magnetic state that is 1 meV an atom lower, which isn't used.", "method": "Plane-wave PAW DFT in our DFT code. rev-vdW-DF2 made the structures and vibrations, from starts that learned potentials proposed, and r²SCAN+rVV10, optB88-vdW and RPBE are single points on those structures. optB88-vdW is close kin to rev-vdW-DF2, so their agreement shows little, and RPBE has no dispersion, so it binds large fragments too weakly. A star marks what is adsorbed. Each fragment is alone in its cell on a clean face, where a film that grows is crowded and rough. Energies are electronic, with no zero-point energy unless they say so. The slab is Al32Ru32, with its lowest 32 atoms held, in a cell of 1.01 nm² by 25 Å, with a dipole correction. Its k-mesh is 2×2 shifted for structures and 3×3 for energies, which are extrapolated from a Gaussian smearing of 0.2 eV. Each energy had a search for lower electronic states. rev-vdW-DF2's also tested for a magnet, and the other methods have spin only where it found one. Wavenumbers are with the slab held still, so by the reduced mass the stretch of a bond to one of its atoms is too low, by up to about half where that atom is much the lighter. Reactants and products are each at their lowest found, and apart, from runs that aren't among those timed here. Atoms count as bonded within 1.22 times the sum of their covalent radii plus 0.1 Å, and hollows of different stacking aren't told apart.", "search": "The learned potential PET-MAD began 18 scans and 40 guesses with the bonds half made, and refined the lowest, which it also tried at 24 other places. Another learned potential climbed from 32 copies of the lowest tops. DFT tried 3 of the lowest paths, and a lower one may exist. Moves between sites and conformers are taken to be faster than the step. One calculator jumped between all these structures, which is the likely cause of any warning on its trajectory's energy.", "known_errors": ["Against 15 barriers of small molecules on Ru, Rh, Ir and NiAl, derived from measurements (three are those of functionals that match molecular beams, one of them RPBE), the mean absolute error was 0.41 eV (46% of the mean size) in rev-vdW-DF2, 0.50 (55%) in r²SCAN+rVV10, 0.35 (39%) in optB88-vdW and 0.16 (18%) in RPBE. On average rev-vdW-DF2 put the 7 from the gas 0.56 eV (77%) too low, the 5 splittings on the surface 0.29 eV (31%) too low and the 3 recombinations 0.28 eV (22%) too high. In rev-vdW-DF2, 29 differences between them of over 0.2 eV (0.87 on average) were 58% off, and 86% had the right sign. So rev-vdW-DF2 missed our pass mark (0.2 eV and 25%, with differences under 50% off and 85% right in sign). RPBE met it. Trends between faces are barely tested. No measured case had a halogen, a precursor or a large ligand, or was on Mo or a silicide.", "A random 162 steps were searched again on PET-MAD alone, about three times as hard and from another seed. In rev-vdW-DF2 its top was over 0.1 eV lower (about 14% of a typical barrier) in 24, and that much higher in 11. Only 10 of the lower ones were converged saddles that lead to the products, and those were at most 0.5 eV lower.", "As a test of the program alone, VASP made r²SCAN+rVV10 single points on the same structures for 1099 steps of smaller fragments without spin. Its barriers differed from our DFT code's by a mean 0.004 eV (0.6% of their mean size), and by at most 0.03."], "outcome": "The top is a saddle that was converged on DFT's forces, with a negative curvature along its mode. DFT relaxations from its two sides gave the structures before and after it. Those could stop at 0.05 eV/Å, so either may be a shelf and no true minimum.", "top_above_the_reactants_eV": {"rev-vdW-DF2": 0.41, "r²SCAN+rVV10": 0.42, "optB88-vdW": 0.5, "RPBE": 0.49, "range": "0.09 eV, 20% of their mean size (0.09 eV without RPBE)"}, "reaction_energy_eV": {"rev-vdW-DF2": -0.23, "r²SCAN+rVV10": -0.26, "optB88-vdW": -0.18, "RPBE": -0.28, "range": "0.10 eV, 42% of their mean size (0.08 eV without RPBE)", "signs": "agree"}, "rates": {"about": "By transition-state theory, at kT/h over the highest in free energy of the top and the two sides, with no tunnelling, diffusion or count of equivalent paths. Where two fragments meet, a constant is per site, and is to be multiplied by both coverages. The adsorbate's atoms vibrate harmonically on a rigid slab, with imaginary modes and those under 50 cm⁻¹ raised to that, which understates the entropy of what is loosely bound.", "°C": [200, 300, 400], "forward": {"rev-vdW-DF2_zero_point_change_to_the_top_eV": -0.15, "rev-vdW-DF2_prefactor_over_the_top_at_300_°C_per_s": "4.6e+12", "log10_rate_constant_per_s": {"rev-vdW-DF2": [9.7, 10.3, 10.7], "r²SCAN+rVV10": [9.6, 10.2, 10.6], "optB88-vdW": [8.9, 9.6, 10.1], "RPBE": [9.0, 9.7, 10.2], "range": [0.8, 0.7, 0.6], "range_without_RPBE": [0.8, 0.7, 0.6]}}, "backward": {"rev-vdW-DF2_zero_point_change_to_the_top_eV": 0.07, "rev-vdW-DF2_prefactor_over_the_top_at_300_°C_per_s": "1.2e+12", "log10_rate_constant_per_s": {"rev-vdW-DF2": [4.5, 5.8, 6.8], "r²SCAN+rVV10": [4.1, 5.5, 6.5], "optB88-vdW": [4.2, 5.6, 6.5], "RPBE": [3.2, 4.8, 5.9], "range": [1.3, 1.0, 0.9], "range_without_RPBE": [0.4, 0.3, 0.3]}}}, "in_rev-vdW-DF2": {"apart": {"CH3C(CH)C(CH2)CH3*": "C to 1 Al and 2 Ru; C to 1 Ru (×2); C to 1 Al and 1 Ru", "CH3C(CH)C(CH)CH3*": "C to 1 Al and 2 Ru (×2); H to 1 Ru (×2)", "H*": "H to 2 Ru"}, "along_the_path": {"before": {"eV_against_the_top_on_the_structures_mesh": -0.43, "parting_C9–H11_Å": 1.12, "bonded": "C to 1 Al and 2 Ru; C to 1 Ru (×2); C to 1 Al and 1 Ru"}, "top": {"eV_against_the_top_on_the_structures_mesh": 0.0, "parting_C9–H11_Å": 1.62, "bonded": "C to 1 Al and 2 Ru (×2); C to 1 Ru (×2); H to 1 Ru"}, "after": {"eV_against_the_top_on_the_structures_mesh": -0.54, "parting_C9–H11_Å": 3.05, "bonded": "C to 1 Al and 2 Ru (×2); C to 1 Ru (×2); H to 1 Al and 2 Ru"}}, "at_the_top": {"bonds_to_the_slab_Å": {"C1–Ru(s)": [2.12, 2.13], "C1–Al(s)": [2.2], "C3–Ru(s)": [2.23], "C8–Ru(s)": [2.23], "C9–Ru(s)": [2.15, 2.15], "C9–Al(s)": [2.3], "H11–Ru(s)": [1.68]}, "own_bonds_Å": {"C1–C3": 1.47, "C3–C4": 1.51, "C3–C8": 1.43, "C8–C9": 1.48, "C8–C12": 1.51}, "bader_charge_e": -1.15, "bader_charges_e": {"C1": -0.61, "C3": -0.07, "C4": 0.0, "C8": -0.07, "C9": -0.48, "C12": 0.01}, "work_function_eV": {"clean": 4.91, "with_it": 4.12}, "d_band_centre_of_the_bonded_atoms_when_clean_eV": -0.83, "largest_move_of_a_slab_atom_Å": 0.23, "wavenumbers_cm-1": "832i 103 111 176 181 207 222 270 323 388 437 440 483 511 517 544 588 711 723 861 912 966 986 996 1059 1130 1155 1172 1263 1331 1345 1355 1407 1417 1424 1437 1778 2763 2817 2907 2914 2955 2961 3020 3033", "structure_Å": "C1 0.00 0.00 1.53; H2 -0.78 0.63 2.03; C3 1.28 -0.04 2.26; C4 1.69 -1.29 3.01; H5 1.69 -1.06 4.09; H6 0.97 -2.10 2.82; H7 2.70 -1.65 2.76; C8 2.14 1.10 2.29; C9 1.73 2.35 1.61; H10 0.88 2.87 2.10; H11 2.82 3.55 1.76; C12 3.45 1.02 3.05; H13 3.22 0.95 4.13; H14 4.05 0.13 2.79; H15 4.06 1.91 2.87; Al(s) -1.24 0.87 -0.06; Ru(s) -0.32 -1.56 0.12; Ru(s) 1.47 0.77 0.19; Al(s) 0.45 3.26 -0.07; Ru(s) 3.08 3.16 0.15"}}, "run_times": ["a search for a fragment's poses with the learned potential PET-MAD (79 atoms): 629 s on 16 vCPUs (Intel Xeon).", "a search for a step's saddles with the learned potential PET-MAD (79 atoms): 620 s on 16 vCPUs (AMD EPYC).", "rev-vdW-DF2 search for a saddle and its ends in our DFT code, with the learned potential PET-MAD choosing the steps (79 atoms): 387 s on 16 vCPUs (AMD EPYC).", "rev-vdW-DF2 relaxation of a slab in our DFT code (64 atoms): 22 s on 16 vCPUs (AMD EPYC).", "rev-vdW-DF2 single point on a slab in our DFT code, with a search for lower electronic states, 3 runs (64 to 79 atoms): 15 to 615 s each on 16 vCPUs (AMD EPYC, Intel Xeon).", "r²SCAN+rVV10 single point on a slab in our DFT code, with a search for lower electronic states, 2 runs (64 to 79 atoms): 113 to 202 s each on 16 vCPUs (AMD EPYC, Intel Xeon).", "optB88-vdW single point on a slab in our DFT code, with a search for lower electronic states, 2 runs (64 to 79 atoms): 29 to 80 s each on 16 vCPUs (AMD EPYC).", "RPBE single point on a slab in our DFT code, with a search for lower electronic states, 2 runs (64 to 79 atoms): 24 to 28 s each on 16 vCPUs (AMD EPYC).", "searches for saddles and their ends with a learned potential, and not DFT (79 atoms): 11 s on one shared H100.", "rev-vdW-DF2 force constants of an adsorbate by finite differences in our DFT code, 3 runs (79 atoms): 326 to 964 s each on 16 vCPUs (AMD EPYC, Intel Xeon)."]}